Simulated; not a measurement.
{"formula": "IrZn6", "space_group": "Cmmm", "property": "plasma frequency and Fermi velocity", "method": {"name": "r²SCAN", "program": "The DFT code and BoltzTraP2 26.3.1", "known_error": "In our tests on 28 metals, its plasma frequencies missed the measured ones by 13% in the median and were mostly too high, most of all in the magnets Fe and FeSn, at 1.7 and 2.6 times the measured."}, "notes": ["BoltzTraP2 interpolated the bands from 324 irreducible k-points. The sums over the Fermi surface are at 300 K, without spin–orbit coupling. The plasma frequency is Drude's, unscreened. All electrons are taken to have one mean free path λ, which isn't calculated. Correlations that make electrons heavier are left out."], "structure": {"cell": {"a": 6.494, "b": 7.984, "c": 4.006}, "sites": [["Ir", "2a", 0, 0, 0], ["Zn", "4e", 0.25, 0.25, 0], ["Zn", "4h", 0.3014, 0, 0.5], ["Zn", "4j", 0, 0.2131, 0.5]], "relaxed_in": "r²SCAN", "starting_structure": "a calculated one, made by putting other elements into a structure from the Materials Project or the Crystallography Open Database and relaxing it with the learned potential PET-OMat"}, "values": {"plasma_frequency_eV": 5.27, "rms_fermi_velocity_1e5_m_per_s": 7.33, "resistivity_times_mean_free_path_1e-16_ohm_m2": 14.0, "lowest_plasma_frequency_eV": 4.32, "highest_plasma_frequency_eV": 6.05, "resistivity_times_mean_free_path_along_best_axis_1e-16_ohm_m2": 11.4, "resistivity_times_mean_free_path_along_worst_axis_1e-16_ohm_m2": 17.7}, "ground_state": {"method": "r²SCAN", "program": "dft", "energy_above_hull_meV_per_atom": 23, "magnetic_order": "none"}, "notes_on_the_results": {"notes": ["The plasma frequency is 6.05 eV along c, 5.29 along b and 4.32 along a, with a root mean square of 5.27. On their own k-mesh, these sums have 0.29 states per eV and atom at the Fermi level.", "The resistivity times λ is 11.4 × 10⁻¹⁶ Ω m² along c, 14.3 along b and 17.7 along a, with a harmonic mean of 14.0."]}, "run_times": {"this_property": ["r²SCAN single point with band energies (7 atoms, 448 k-points, bands at 128 k-points): 16 s on 4 vCPUs (AMD EPYC).", "r²SCAN single point with band energies, 2 runs (7 atoms, 448 k-points): 7 s (bands at 324 k-points) and 11 s (bands at 320 k-points) on 16 vCPUs (AMD EPYC).", "BoltzTraP2, band interpolation and Boltzmann transport, 2 runs (7 atoms, 4 bands): 8 s (128 irreducible k-points) and 8 s (324 irreducible k-points) on 4 vCPUs (AMD EPYC).", "Together these used 6.9 vCPU-minutes."]}}